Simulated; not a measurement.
{"formula": "C4H16In2N2Sb2Se7", "space_group": "C2/c", "property": "electric field gradients and quadrupole couplings", "method": {"name": "r²SCAN+rVV10", "program": "dft", "known_error": "In our tests on 74 crystals, 83 quadrupole couplings of various elements lay typically 10% from the measured ones, and within 25% four times in five, though small ones can be far off."}, "notes": ["The gradients are for atoms at rest. Vzz is the tensor's principal value of largest size. A coupling is the size of eQVzz/h, for the isotope's tabulated quadrupole moment Q (Stone, IAEA, INDC(NDS)-0833, 2021). A site's number counts its element's sites in the structure's order.", "Spin–orbit coupling is left out, which can move the gradients at and beside In and Sb. In our tests it moved some heavy elements' by next to nothing, and Bi's in Bi₂Se₃ by over half.", "Our tests had no ²H, and no ¹⁴N in a molecule. Where water or a CH₃, NH₃ or NH₄ group turns, a measured coupling is an average, and can be far smaller.", "The remaining notes are on the crystal's structure and ground state.", "The gap in r²SCAN+rVV10 is typically 20 to 30% too narrow, by our tests."], "caution": "Some of these results are doubtful; see the notes after them.", "values": {"sites": {"N": {"Vzz_1e21_V_per_m2": 1.61, "asymmetry": 0.91, "isotope": "14N", "quadrupole_coupling_size_MHz": 0.795, "highest_NQR_line_MHz": 0.776}, "H1": {"Vzz_1e21_V_per_m2": 2.76, "asymmetry": 0.04, "isotope": "2H", "quadrupole_coupling_size_MHz": 0.191, "highest_NQR_line_MHz": 0.145}, "H2": {"Vzz_1e21_V_per_m2": 2.67, "asymmetry": 0.09, "isotope": "2H", "quadrupole_coupling_size_MHz": 0.185, "highest_NQR_line_MHz": 0.143}, "H3": {"Vzz_1e21_V_per_m2": 2.73, "asymmetry": 0.08, "isotope": "2H", "quadrupole_coupling_size_MHz": 0.189, "highest_NQR_line_MHz": 0.145}, "H4": {"Vzz_1e21_V_per_m2": 2.64, "asymmetry": 0.08, "isotope": "2H", "quadrupole_coupling_size_MHz": 0.182, "highest_NQR_line_MHz": 0.14}, "H5": {"Vzz_1e21_V_per_m2": 2.75, "asymmetry": 0.08, "isotope": "2H", "quadrupole_coupling_size_MHz": 0.19, "highest_NQR_line_MHz": 0.146}, "H6": {"Vzz_1e21_V_per_m2": 2.95, "asymmetry": 0.03, "isotope": "2H", "quadrupole_coupling_size_MHz": 0.204, "highest_NQR_line_MHz": 0.154}, "H7": {"Vzz_1e21_V_per_m2": 2.72, "asymmetry": 0.08, "isotope": "2H", "quadrupole_coupling_size_MHz": 0.188, "highest_NQR_line_MHz": 0.145}, "H8": {"Vzz_1e21_V_per_m2": 2.68, "asymmetry": 0.09, "isotope": "2H", "quadrupole_coupling_size_MHz": 0.185, "highest_NQR_line_MHz": 0.143}, "In": {"Vzz_1e21_V_per_m2": 4.04, "asymmetry": 0.72, "isotope": "115In", "quadrupole_coupling_size_MHz": 75.4, "highest_NQR_line_MHz": 12.0}, "Sb": {"Vzz_1e21_V_per_m2": -22.0, "asymmetry": 0.07, "Vzz_axis": "at 56° to its shortest bond (to Se)", "isotope": "121Sb", "quadrupole_coupling_size_MHz": 289, "highest_NQR_line_MHz": 86.5}, "C1": {"Vzz_1e21_V_per_m2": 4.15, "asymmetry": 0.01}, "C2": {"Vzz_1e21_V_per_m2": 4.02, "asymmetry": 0.09}, "Se1": {"Vzz_1e21_V_per_m2": -23.1, "asymmetry": 0.33}, "Se2": {"Vzz_1e21_V_per_m2": -29.0, "asymmetry": 0.63}, "Se3": {"Vzz_1e21_V_per_m2": -30.1, "asymmetry": 0.58}, "Se4": {"Vzz_1e21_V_per_m2": -26.5, "asymmetry": 0.57}}}, "structure": {"cell": {"a": 19.93, "b": 7.222, "c": 17.127, "beta": 123.77}, "sites": [["N", "8f", 0.1959, 0.0755, 0.3527], ["H", "8f", 0.1386, 0.0699, 0.3396], ["H", "8f", 0.1553, 0.1392, 0.2134], ["H", "8f", 0.1706, 0.3345, 0.286], ["H", "8f", 0.1777, 0.1733, 0.7802], ["H", "8f", 0.2225, 0.1972, 0.9038], ["H", "8f", 0.2346, 0.1257, 0.4197], ["H", "8f", 0.2186, 0.3896, 0.1369], ["H", "8f", 0.2555, 0.2147, 0.3005], ["In", "8f", 0.0453, 0.2656, 0.8925], ["Sb", "8f", 0.0345, 0.2378, 0.452], ["C", "8f", 0.1942, 0.2007, 0.2829], ["C", "8f", 0.2212, 0.1157, 0.8495], ["Se", "4e", 0, 0.9471, 0.25], ["Se", "8f", 0.0824, 0.3775, 0.6145], ["Se", "8f", 0.1263, 0.4328, 0.4193], ["Se", "8f", 0.1362, 0.037, 0.0282]], "relaxed_in": "r²SCAN+rVV10", "starting_structure": "a measured one from the Crystallography Open Database"}, "ground_state": {"method": "r²SCAN+rVV10", "program": "dft", "energy_above_hull_meV_per_atom": 27, "magnetic_order": "none"}, "notes_on_the_results": {"notes": ["Among the atoms of Sb, Vzz lies along 2 different directions.", "By Löwdin's projections, Sb's p orbital along the axis of Vzz holds 1.02 electrons, and the two across it 0.77 each on average. These counts move charge from anions to cations, so they compare only between sites with like neighbours, and to about 0.03 electron. In our tests such counts followed large changes of a gradient, but not always those of about 10%.", "Where the asymmetry is near 1, Vzz's sign and axis say little."]}, "run_times": {"this_property": ["r²SCAN+rVV10 single point with electric field gradients (66 atoms, 48 k-points): 42 s on 16 vCPUs (AMD EPYC).", "r²SCAN+rVV10 single point (66 atoms, 48 k-points): 72 s on 16 vCPUs (AMD EPYC).", "Together these used 30 vCPU-minutes."]}}